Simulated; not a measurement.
{"formula": "Sr8AuZn2", "space_group": "P-1", "property": "Bader charges", "method": {"name": "r²SCAN, with Bader's analysis of the density", "program": "our DFT code", "known_error": "In our tests on over 100 crystals, our DFT code's and VASP's mean charges of an element differed by 0.01 e in the median, and by about 0.3 e at most, in perchlorates, where our DFT code's match a calculation with all the electrons."}, "notes": ["Sites are numbered by element in the order of the structure's list, and are given only where an element's atoms differ by 0.05 e or more.", "A Bader charge is not an oxidation state: in a salt it's usually smaller, and in an alloy it also counts how the atoms share the space.", "Our own script averages the atoms' charges, and gives any maximum of the density on a bond between two like atoms of a non-metal or metalloid to those atoms.", "The values leave out spin–orbit coupling.", "The remaining notes are on the crystal's structure and ground state.", "r²SCAN can give a metal moments that are too large, or that the real one lacks, and can choose the wrong order."], "caution": "Some of these results are doubtful; see the notes after them.", "values": {"mean_charges_e": null}, "structure": {"cell": {"a": 7.548, "b": 8.387, "c": 8.633, "alpha": 72.34, "beta": 73.71, "gamma": 77.32}, "sites": [["Sr", "2i", 0.2238, 0.6077, 0.546], ["Sr", "2i", 0.2303, 0.6398, 0.0487], ["Sr", "2i", 0.2571, 0.1263, 0.1446], ["Sr", "2i", 0.2619, 0.0752, 0.6522], ["Au", "1a", 0, 0, 0], ["Zn", "2i", 0.4472, 0.3301, 0.3096]], "relaxed_in": "r²SCAN", "starting_structure": "a calculated one from the Alexandria database"}, "ground_state": {"method": "r²SCAN", "program": "our DFT code", "energy_above_hull_meV_per_atom": 54, "magnetic_order": "antiferromagnetic"}, "notes_on_the_results": {"notes": ["A run for this analysis departs from the ground state's: a moment differs by 0.16 μB. So one of the two isn't converged, or they are in different states. For that reason its figures, which follow, don't count as the crystal's values.", "Bader charges, in e, as each element's mean: Sr +0.95, Au −2.72 and Zn −2.46.", "Where an element's atoms differ, their charges by site are: Sr1 +0.92, Sr2 +1.04, Sr3 +0.81 and Sr4 +1.05.", "The atoms' regions have mean volumes, in Å³, of: Sr 35.5, Au 70.0 and Zn 70.2.", "The remaining notes are on the crystal's structure and ground state.", "The crystal's relaxation began in space group C2/m with 11 atoms in the primitive cell, and didn't keep that symmetry."]}, "run_times": {"this_property": ["Our DFT code, r²SCAN single point with Bader charges (22 atoms, 126 k-points, spin-polarised): 10 min on 16 vCPUs (AMD EPYC).", "Our DFT code, r²SCAN single point with Bader charges (22 atoms, 126 k-points, spin-polarised): 9.2 min on 32 vCPUs (AMD EPYC).", "Together these used 7.6 vCPU-hours."]}}